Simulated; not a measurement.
{"formula": "Cu2S", "space_group": "Pn-3m", "property": "spin–orbit splittings at the band edges", "method": {"name": "r²SCAN with spin–orbit coupling", "program": "dft", "known_error": "In our tests on 11 semiconductors with no atom heavier than tellurium, r²SCAN's split-off energies were typically 5% under the measured ones (in Carrier and Wei, arXiv:cond-mat/0403409), while its gaps are usually too narrow, and its spin splittings have had only one test against measurement (Sakano et al., arXiv:1205.3005)."}, "notes": ["The bands, and so the gap, were made self-consistent with spin–orbit coupling, with no atom moved.", "The crystal has an inversion, which with time reversal keeps every level twofold, so no band's spins are split.", "The remaining notes are on the crystal's structure and ground state.", "r²SCAN puts Cu's and Ag's filled d levels too high, so such a compound's gap is typically 0.6 to 1.1 eV too narrow, and can close."], "caution": "The crystal's structure or ground state is in some doubt; see the notes after the results.", "values": {"r²SCAN_gap_without_the_coupling_eV": 1.66, "r²SCAN_gap_with_the_coupling_eV": 1.58, "valence_top_at": "Γ", "conduction_bottom_at": "Γ", "valence_split_off_energy_eV": 0.11, "valence_spin_splitting_meV": 0, "valence_spin_splitting_coefficient_α_eV_Å": 0, "conduction_spin_splitting_meV": 0, "conduction_spin_splitting_coefficient_α_eV_Å": 0}, "measured": ["Measured on Cu2S (γ): band gap 1.26 eV (80 K, indirect, converted from CdS, transmission and reflection).", "Measured on Cu2S (phase not stated): band gap 1.2 eV.", "Measured on Cu2S (phase not stated): band gap 1.2 eV (0 K)."], "structure": {"origin_choice": 2, "cell": {"a": 4.907}, "sites": [["Cu", "4b", 0, 0, 0], ["S", "2a", 0.25, 0.25, 0.25]], "relaxed_in": "r²SCAN", "starting_structure": "a calculated one from the Open Quantum Materials Database"}, "ground_state": {"method": "r²SCAN", "program": "dft", "energy_above_hull_meV_per_atom": 101, "magnetic_order": "none"}, "notes_on_the_results": {"notes": ["Without the coupling, the valence edge at Γ is a threefold level. With it, the edge there is twofold, counting spins, and a fourfold level lies 110 meV lower, which is the split-off energy. The coupling has the reverse of its sign in p orbitals, so papers often give this energy a minus sign.", "Without the coupling, the conduction edge isn't a threefold level that lies clear of the other bands, so it gets no split-off energy.", "The remaining notes are on the crystal's structure and ground state.", "Another structure of this formula, one from the Materials Project in space group P2_1/c, lies 82 meV per atom below the crystal.", "Another structure of this formula, one from the Materials Project in space group P4_32_12, lies 76 meV per atom below the crystal."]}, "run_times": {"this_property": ["r²SCAN+SOC single point with band energies (6 atoms, 5×5×5 k-mesh, with a search for the band edges over many further k-points): 4 s on 16 vCPUs (Intel Xeon)."]}}